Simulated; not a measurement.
{"formula": "Y6RhSe5", "space_group": "C2/m", "property": "magnetic ground state among collinear orders", "method": {"name": "r²SCAN", "program": "dft", "known_error": "On metals with no moment on V to Ni or in an f shell in our tests, it told rightly whether a magnet has a net moment or is an antiferromagnet in 4 of 7, gave moments to 7 of 18 that have no magnetic order, and made weak magnets' moments several times too large. Its competing phases and elements may have used any of our builds. Put on one zero, their energies agreed within 0.13 meV per atom in nine of ten, but about one magnetic run in fifty ended in another state."}, "notes": ["The moments are spins alone, and a site's is that within a sphere whose radius is about 0.4 of its atom's shortest bond.", "A label such as Y1 counts that element's sites, in the structure's order."], "values": {"magnetic_order": "ferromagnetic", "kind_of_order_is_decided_in_this_method": false, "net_moment_μB_per_formula_unit": 0.56, "magnetisation_T": 0.022, "site_moments_μB": {"Y1": 0.03, "Rh": -0.04}, "spin_polarisation_at_fermi_level_percent": -35}, "structure": {"cell": {"a": 7.119, "b": 12.319, "c": 7.084, "beta": 109.66}, "sites": [["Y", "4i", 0.2343, 0, 0.7595], ["Y", "8j", 0.2341, 0.1569, 0.2348], ["Rh", "2a", 0, 0, 0], ["Se", "2d", 0, 0.5, 0.5], ["Se", "4g", 0, 0.3346, 0], ["Se", "4h", 0, 0.1759, 0.5]], "relaxed_in": "r²SCAN", "starting_structure": "a calculated one from the Alexandria database"}, "ground_state": {"method": "r²SCAN", "program": "dft", "energy_above_hull_meV_per_atom": 0}, "notes_on_the_results": {"notes": ["The polarisation is averaged over about 0.1 eV, and is negative since it favours the minority spin.", "The magnetic order is undecided, since a rougher run with opposed spins, which are slight within the atomic spheres, ended near or below parallel spins and wasn't followed up. The values are for the lowest of the other states. The pairs that Se bridges at over 140° are Y–Se–Y at 5.80 to 6.10 Å (171 to 180°), all parallel. DFT often gives a metal weak moments that the real one lacks, so this one's may not be real.", "No state is clearly lower than this one, of those found from seven collinear starts. One rougher run, whose opposed spins are slight within the atomic spheres, ended 0.2 meV per Y or Rh atom below parallel spins, and isn't counted among the other states."]}}